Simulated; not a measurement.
{"formula": "YBiF6", "space_group": "Fm-3m", "property": "relaxed structure and formation energy", "method": {"name": "r²SCAN", "program": "dft", "known_error": "On oxides and halides in our tests, it missed measured formation enthalpies by 0.07 eV per atom and volumes by 1% on average. Its competing phases and elements may have used any of our builds. Put on one zero, their energies agreed within 0.13 meV per atom in nine of ten, but about one magnetic run in fifty ended in another state."}, "notes": ["A learned potential took the relaxation's first steps, and DFT finished it. No distortion of lower symmetry was looked for, except any that an order of spins or orbitals brings, so the crystal may be unstable against one.", "The values with spin–orbit coupling rest on a further run, with no atom moved. All the others leave it out. In our tests on four compounds of Pb, formation energies lay 0.12 eV per atom below measured enthalpies on average without the coupling, and 0.03 below with it.", "The hull is built from a list of measured and predicted phases of these elements, in the same method. Most of those were relaxed by a learned potential and then loosely by DFT, which in a few left the potential's cell as it was.", "In our tests the cohesive energies of 22 transition metals missed by 0.4 eV per atom on average, and a compound carries its elements' errors in proportion.", "Without spin–orbit coupling, which lowers free atoms of Tl, Pb, Bi and Po, the cohesive energy is too high.", "The formation energy is relative to hcp Y (ferromagnetic in r²SCAN, unlike the real metal; the moments lower that metal by about 40 meV per Y atom), rhombohedral Bi and F₂ molecules.", "Our list of phases has no other structure of this formula, so none was compared.", "Without spin–orbit coupling, the gap in r²SCAN of a compound of Pb, Bi or Po can be far wider than the real one, as it is in PbTe and Bi₂Te₃.", "With spin–orbit coupling a gap in r²SCAN is usually too narrow, so it needn't be nearer the real one than the gap without."], "values": {"formation_energy_eV_per_atom": -3.432, "energy_above_hull_meV_per_atom": 117, "cohesive_energy_eV_per_atom": 4.89, "band_gap_eV": 6.04, "gap_is_direct": true, "least_direct_gap_eV": 6.04, "density_g_per_cm3": 3.9, "volume_Å3_per_atom": 21.9, "magnetic_order": "none", "formation_energy_with_spin_orbit_eV_per_atom": -3.354, "band_gap_with_spin_orbit_eV": 4.78, "least_direct_gap_with_spin_orbit_eV": 4.78, "dimensions_of_bonding": 3, "is_polar": false, "nearest_neighbours_Å": {"Y–F": 2.18, "Bi–F": 2.27}, "neighbours": {"Y": "6 F at 2.18 Å [YF₆ octahedron]", "Bi": "6 F at 2.27 Å [BiF₆ octahedron]", "F": "1 Y at 2.18 Å and 1 Bi at 2.27 Å"}, "lowest_mixture_of_other_formulas": [{"formula": "BiF3", "space_group": "Pnma", "share_of_atoms": 0.5, "formation_energy_eV_per_atom": -2.612, "structure_is_from": "the Materials Project"}, {"formula": "YF3", "space_group": "Pnma", "share_of_atoms": 0.5, "formation_energy_eV_per_atom": -4.486, "structure_is_from": "the Materials Project"}], "energy_above_that_mixture_meV_per_atom": 117}, "structure": {"cell": {"a": 8.882}, "sites": [["Y", "4a", 0, 0, 0], ["Bi", "4b", 0.5, 0.5, 0.5], ["F", "24e", 0.245, 0, 0]], "relaxed_in": "r²SCAN", "before_relaxation": {"source": "a calculated one from the Alexandria database", "space_group": "R-3", "cell": {"a": 6.309, "c": 15.548}, "sites": [["Y", "3a", 0, 0, 0], ["Bi", "3b", 0, 0, 0.5], ["F", "18f", 0.006, 0.4865, 0.7484]]}}, "notes_on_the_results": {"notes": ["The crystal's relaxation began in space group R-3 with 8 atoms in the primitive cell, and ended within 0.03 Å of the higher symmetry of space group Fm-3m.", "Through its 6 F, Y shares corners with 6 Bi. Through its 6 F, Bi shares corners with 6 Y.", "No moments survive from a start with parallel spins.", "The band gap is direct, at L."]}, "run_times": {"relaxation_and_ground_state": ["The learned potential PET-MAD, first guess at the structure, which DFT may not use (8 atoms): 14 s on 4 vCPUs (Intel Xeon).", "r²SCAN single point, 2 runs (8 atoms): 5 s (50 k-points) and 7 s (4×4×4 k-mesh, spin-polarised) on 4 vCPUs (AMD EPYC).", "r²SCAN relaxation (8 atoms, 4×4×4 k-mesh, 15 steps): 22 s on 4 vCPUs (AMD EPYC).", "r²SCAN relaxation (8 atoms, 6×6×6 k-mesh, 2 steps): 5 s on 16 vCPUs (AMD EPYC).", "r²SCAN single point with band energies, 2 runs (8 atoms, 4×4×4 k-mesh): 10 s (bands at 36 k-points) and 14 s (bands at 80 k-points) on 4 vCPUs (AMD EPYC).", "r²SCAN+SOC single point with band energies (8 atoms, 50 k-points, bands at 7 k-points): 12 s on 4 vCPUs (AMD EPYC).", "r²SCAN+SOC single point with band energies (8 atoms, 50 k-points, with a search for the band edges over many further k-points): 9 s on 16 vCPUs (AMD EPYC).", "Together these used 9.3 vCPU-minutes."]}}